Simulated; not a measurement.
{"formula": "Na2NpF8", "space_group": "I4/mmm", "property": "Bader charges", "method": {"name": "r²SCAN+U (U = 1 eV on Np), with Bader's analysis of the density", "program": "our DFT code", "known_error": "In our tests on over 100 crystals, our DFT code's and VASP's mean charges of an element differed by 0.01 e in the median, and by about 0.3 e at most, in perchlorates, where our DFT code's match a calculation with all the electrons."}, "notes": ["A Bader charge is not an oxidation state: in a salt it's usually smaller, and in an alloy it also counts how the atoms share the space.", "Our own script averages the atoms' charges, and gives any maximum of the density on a bond between two like atoms of a non-metal or metalloid to those atoms.", "The values leave out spin–orbit coupling.", "The remaining notes are on the crystal's structure and ground state.", "The ground state's moments on neptunium are the spins alone, without the orbital moments that spin–orbit coupling brings. The real moments on neptunium, and their order, may be quite different, or they may vanish.", "With spin–orbit coupling a gap in r²SCAN+U is usually too narrow, so it needn't be nearer the real one than the gap without.", "r²SCAN+U can choose the wrong magnetic order, or give one to a crystal that really has none."], "caution": "The crystal's structure or ground state is in some doubt; see the notes after the results.", "values": {"mean_charges_e": {"Na": 0.92, "Np": 3.22, "F": -0.63}, "mean_basin_volumes_Å3": {"Na": 8.2, "Np": 13.1, "F": 15.1}}, "structure": {"cell": {"a": 5.503, "c": 10.393}, "sites": [["Na", "4d", 0, 0.5, 0.25], ["Np", "2a", 0, 0, 0], ["F", "16m", 0.2209, 0.2209, 0.1183]], "relaxed_in": "r²SCAN+U (U = 1 eV on Np)", "starting_structure": "a guess, made by putting other elements into another crystal's structure, and relaxing or resizing it with learned potentials"}, "ground_state": {"method": "r²SCAN+U", "program": "our DFT code", "energy_above_hull_meV_per_atom": 30, "magnetic_order": "ferromagnetic", "kind_of_order_is_decided_in_this_method": false}, "notes_on_the_results": {"notes": ["The basins leave out 4% of the cell, where the density is under 0.001 electrons per bohr³.", "The remaining notes are on the crystal's structure and ground state.", "The magnetic order is undecided, since the lowest states are too close to rank with confidence.", "The gap depends on the order: in r²SCAN+U and on the same k-points, another state, with opposed spins and no net moment, has a gap that is 0.11 eV wider."]}, "run_times": {"this_property": ["Our DFT code, r²SCAN+U single point with Bader charges (11 atoms, 256 k-points, spin-polarised): 24 s on 4 vCPUs (Intel Xeon)."]}}